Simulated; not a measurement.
{"material": "amorphous Si₄₂C₃₄N₂₄ at 2.856 g/cm³", "family": "covalent amorphous films", "design": {"base": "Si", "second": "N", "second_percent": 24, "third": "C", "third_percent": 34, "fourth": null, "fourth_percent": 0, "packing": 101}, "nominal_atomic_percent": {"C": 34.0, "N": 24.0, "Si": 42.0}, "method": "One cell of this glass, which learned potentials quenched from the melt and DFT then relaxed. One cell's values scatter about the glass's. Springs hindered gas molecules from forming while it was hot, and where there is Si they also hinder any O from bonding to C or H. The density is an input. So fast a quench leaves far more dangling bonds than a real film has, and the composition may really crystallise or unmix. VASP then calculated the cells in r²SCAN+rVV10 at one k-point, without spin. A cell counts as relaxed if no force is over 0.15 eV/Å. A learned potential proposes how the ions follow a strain or a field, and directions in which it slides are pinned. That can leave one cell's modulus a fifth too high. The moduli are Voigt's averages, an upper bound. Neighbours are counted within 0.4 Å of the sum of their covalent radii but not across four-membered rings, and their means are over the atoms other than hydrogen. The mean bond length averages each kind of bond's median, and leaves out bonds to hydrogen. The formation energy is from the elements' crystals and molecules, whose runs had their own cutoff and k-meshes, with no correction. The electrons' responses are plain r²SCAN's. The spectrum is of independent electrons on a finer mesh, with the empty bands raised by HSE06's shift. The index is at 633 nm, from ε∞ in a finite field, with that spectrum's dispersion. A defect's absorption can pull a cell's index below √ε∞.", "check_against_measurements": {"summary": "Against measurements on deposited films, at their measured densities, this method's mean error, and its root-mean-square error in a change, were: Young's modulus 15% high and 31% (9 cases, and 4 with no value); index 31% high and 76% (10 cases, and 7 with no value); dielectric constant κ 4% low and 23% (13 cases, and 1 with no value). Over amorphous materials of all sorts, they were 1% high and 2% for 50 bond lengths, and 1% high and 13% for 53 coordination numbers. The index did no better than predicting no change. No formation energy or thermal conductivity was compared.", "properties": {"Young's modulus": {"bar": "missed, with an error in a change of 31%, against a bar of 22% and 143% for predicting no change", "least_change_taken_as_resolved": "37%"}, "dielectric constant κ": {"bar": "missed, with an error in a change of 23%, against a bar of 15% and 40% for predicting no change", "least_change_taken_as_resolved": "27%"}, "mean bond length": {"bar": "missed, with an error in a change of 2.7% among films, against a bar of 2% and 22% for predicting no change", "least_change_taken_as_resolved": "4%"}, "mean coordination number": {"bar": "missed, with an error in a change of 13% (15% among films), against a bar of 10% and 69% for predicting no change", "least_change_taken_as_resolved": "17%"}}, "failed": {"refractive index": "an error in a change of 76%, against a bar of 3.5% and 18% for predicting no change"}}, "atoms_in_the_cell": {"C": 34, "N": 24, "Si": 42}, "density_g_per_cm3": 2.856, "youngs_modulus_gpa": 254.391, "mean_coordination": 3.64, "mean_bond_length_angstrom": 1.8, "formation_energy_ev_per_atom": -0.167, "pressure_gpa": 0.483, "bulk_modulus_gpa": 166.871, "shear_modulus_gpa": 102.09, "failures": [], "structure_from_the_learned_potential": {"cubic_cell_side_angstrom": 10.381, "positions_angstrom": {"C": [[8.921, 5.629, 4.859], [0.778, 1.293, 1.948], [9.32, 9.526, 0.898], [9.027, 9.925, 4.087], [2.86, 7.419, 9.377], [8.944, 4.342, 8.723], [8.155, 1.438, 6.777], [3.97, 8.862, 2.766], [8.739, 1.079, 3.474], [4.297, 7.447, 2.51], [8.359, 7.474, 0.037], [3.303, 6.119, 9.282], [0.692, 2.344, 9.662], [6.587, 9.641, 7.616], [1.512, 10.025, 9.747], [9.507, 1.985, 10.154], [3.207, 1.632, 0.028], [4.259, 2.712, 0.224], [9.881, 6.629, 5.322], [1.557, 5.227, 6.697], [0.138, 8.029, 7.707], [9.675, 8.784, 2.012], [9.62, 9.061, 7.335], [6.548, 4.929, 5.857], [6.256, 1.556, 9.27], [2.534, 3.935, 1.492], [10.238, 9.172, 3.336], [3.36, 6.598, 1.821], [8.59, 8.805, 10.229], [3.779, 3.931, 0.886], [2.7, 9.291, 1.948], [2.749, 0.741, 7.228], [0.4, 6.128, 2.678], [8.229, 2.731, 5.911]], "N": [[0.793, 7.401, 0.231], [4.352, 8.853, 6.149], [0.303, 3.545, 4.329], [6.741, 8.611, 2.469], [3.589, 3.366, 7.934], [8.886, 3.702, 2.482], [6.836, 3.602, 0.79], [0.205, 1.17, 5.666], [6.429, 0.149, 4.651], [9.124, 5.217, 7.645], [6.818, 5.726, 2.954], [2.396, 10.368, 4.425], [2.6, 2.592, 5.431], [4.883, 9.615, 0.198], [6.149, 0.917, 1.928], [6.228, 6.974, 7.939], [5.414, 2.083, 6.218], [5.757, 6.571, 0.493], [4.065, 5.82, 6.629], [2.613, 5.071, 4.206], [2.21, 7.67, 4.841], [6.804, 7.771, 5.145], [5.892, 4.368, 8.587], [6.415, 2.998, 3.601]], "Si": [[1.869, 1.038, 5.647], [3.372, 8.956, 4.652], [6.888, 1.327, 3.431], [8.14, 1.473, 8.75], [4.991, 2.979, 8.906], [6.938, 6.666, 9.597], [5.987, 8.202, 6.689], [1.699, 3.996, 5.187], [0.063, 6.303, 7.002], [0.104, 0.433, 0.365], [1.768, 2.405, 0.904], [1.204, 8.282, 9.129], [9.809, 4.779, 3.481], [3.74, 2.259, 6.646], [6.515, 0.683, 6.35], [2.343, 7.749, 0.863], [2.767, 6.169, 5.53], [2.011, 1.225, 8.903], [6.072, 7.039, 2.124], [3.185, 10.21, 0.387], [8.311, 9.593, 8.52], [9.606, 2.26, 4.769], [5.957, 2.086, 0.646], [6.441, 3.21, 5.324], [0.546, 7.493, 4.124], [9.464, 2.058, 2.011], [10.17, 3.882, 9.999], [7.306, 4.466, 9.645], [9.392, 10.364, 6.044], [1.419, 10.234, 2.965], [5.63, 5.507, 7.274], [7.291, 9.091, 4.079], [7.184, 4.081, 2.424], [8.347, 4.546, 6.268], [5.516, 9.686, 1.823], [3.001, 5.035, 7.807], [7.162, 6.139, 4.636], [5.422, 10.219, 9.003], [9.859, 7.095, 1.268], [2.156, 5.39, 2.571], [4.244, 5.694, 0.447], [3.631, 9.551, 7.609]]}}, "structure_relaxed_by_dft": {"cubic_cell_side_angstrom": 10.381, "positions_angstrom": {"C": [[8.927, 5.653, 4.858], [0.789, 1.298, 1.952], [9.303, 9.52, 0.914], [9.036, 9.941, 4.06], [2.82, 7.39, 9.441], [8.96, 4.346, 8.709], [8.156, 1.431, 6.782], [4.001, 8.883, 2.769], [8.749, 1.07, 3.467], [4.322, 7.45, 2.524], [8.357, 7.454, 10.361], [3.281, 6.089, 9.312], [0.688, 2.418, 9.683], [6.594, 9.635, 7.62], [1.515, 10.059, 9.76], [9.548, 1.959, 10.141], [3.232, 1.628, 0.022], [4.273, 2.728, 0.238], [9.863, 6.678, 5.32], [1.526, 5.217, 6.674], [0.196, 8.025, 7.711], [9.639, 8.759, 2.014], [9.612, 9.037, 7.325], [6.519, 4.927, 5.819], [6.251, 1.547, 9.275], [2.542, 3.937, 1.506], [10.26, 9.179, 3.32], [3.368, 6.593, 1.873], [8.539, 8.799, 10.236], [3.782, 3.935, 0.896], [2.717, 9.296, 1.963], [2.75, 0.749, 7.243], [0.409, 6.119, 2.681], [8.211, 2.726, 5.904]], "N": [[0.787, 7.453, 0.278], [4.366, 8.843, 6.139], [0.295, 3.546, 4.322], [6.758, 8.611, 2.469], [3.567, 3.352, 7.951], [8.886, 3.694, 2.488], [6.854, 3.6, 0.775], [0.197, 1.172, 5.672], [6.443, 0.154, 4.65], [9.092, 5.238, 7.645], [6.846, 5.735, 2.941], [2.391, 10.365, 4.442], [2.596, 2.588, 5.426], [4.881, 9.603, 0.191], [6.143, 0.909, 1.929], [6.235, 6.955, 7.922], [5.406, 2.073, 6.217], [5.753, 6.589, 0.481], [4.039, 5.818, 6.656], [2.613, 5.064, 4.219], [2.215, 7.666, 4.822], [6.809, 7.781, 5.14], [5.924, 4.32, 8.52], [6.413, 3.002, 3.581]], "Si": [[1.861, 1.036, 5.662], [3.38, 8.959, 4.654], [6.895, 1.332, 3.422], [8.156, 1.484, 8.753], [4.985, 2.976, 8.906], [6.927, 6.651, 9.567], [5.987, 8.203, 6.68], [1.692, 3.982, 5.19], [0.067, 6.335, 7.003], [0.094, 0.411, 0.396], [1.795, 2.394, 0.915], [1.239, 8.293, 9.144], [9.809, 4.782, 3.476], [3.729, 2.25, 6.644], [6.519, 0.678, 6.35], [2.345, 7.752, 0.91], [2.754, 6.169, 5.541], [2.022, 1.277, 8.904], [6.084, 7.043, 2.122], [3.189, 10.211, 0.395], [8.298, 9.607, 8.546], [9.599, 2.264, 4.764], [5.954, 2.084, 0.65], [6.423, 3.204, 5.309], [0.56, 7.493, 4.098], [9.462, 2.047, 2.006], [10.236, 4.009, 9.962], [7.29, 4.432, 9.617], [9.392, 10.339, 6.029], [1.427, 10.24, 2.974], [5.617, 5.491, 7.252], [7.306, 9.095, 4.07], [7.187, 4.084, 2.415], [8.31, 4.549, 6.265], [5.52, 9.674, 1.825], [2.965, 5.024, 7.824], [7.147, 6.147, 4.634], [5.42, 10.218, 8.994], [9.842, 7.049, 1.265], [2.164, 5.386, 2.587], [4.238, 5.703, 0.461], [3.588, 9.515, 7.614]]}}, "run_times": ["melt and quenches on learned NEPs in LAMMPS, and an anneal on PET-MAD-S 1.6, 6 runs (100 atoms): 5,382 to 5,522 s each on 4 vCPUs (AMD EPYC).", "r²SCAN+rVV10 relaxation in VASP, 6 runs (100 atoms): 469 to 892 s each on 16 vCPUs (AMD EPYC).", "r²SCAN response to a field in VASP, with no result: 109 s on 16 vCPUs (Intel Xeon).", "r²SCAN+rVV10 elastic constants in VASP, 6 runs (100 atoms): 547 to 1,060 s each on 16 vCPUs (AMD EPYC, Intel Xeon).", "HSE06 levels in VASP, 4 runs (100 atoms): 62 to 1,413 s each on 16 vCPUs (AMD EPYC, Intel Xeon).", "r²SCAN optical spectrum in VASP, 4 runs (100 atoms): 257 to 621 s each on 16 vCPUs (AMD EPYC, Intel Xeon).", "r²SCAN response to a field in VASP, 3 runs (100 atoms): 538 to 3,689 s each on 16 vCPUs (AMD EPYC, Intel Xeon).", "r²SCAN+rVV10 force constants in VASP, 3 runs (100 atoms): 676 to 877 s each on 16 vCPUs (AMD EPYC)."]}